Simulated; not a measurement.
{"formula": "BaNiSbH2", "space_group": "P6_3/mmc", "property": "Mössbauer parameters", "of": {"nucleus": "121Sb"}, "method": {"name": "r²SCAN", "program": "dft", "known_error": "In our tests its isomer shifts missed 16 measured ones by 0.5 mm/s on average, and its quadrupole couplings missed 83 measured ones of various elements, three of them Sb's, by 10% in the median."}, "notes": ["The parameters are for atoms at rest. Velocities are for the γ ray of 37.13 keV. The coupling is eQVzz, for the ground level's tabulated quadrupole moment Q of −543 mb (Stone, IAEA, INDC(NDS)-0833, 2021).", "The isomer shift is against InSb, from the density at the nucleus by a straight line that is fitted to the measured shifts of 16 sites. In our tests that line put InSb itself at +0.47 mm/s, and not at zero. How well it ranks similar crystals hasn't been tested.", "Spin–orbit coupling is left out, which can move the gradients at and beside Sb. In our tests it moved some heavy elements' by next to nothing, and Bi's in Bi₂Se₃ by over half."], "structure": {"cell": {"a": 4.489, "c": 9.857}, "sites": [["Ba", "2a", 0, 0, 0], ["Ni", "2c", "1/3", "2/3", 0.25], ["Sb", "2d", "1/3", "2/3", 0.75], ["H", "4f", "1/3", "2/3", 0.0942]], "relaxed_in": "r²SCAN", "starting_structure": "a calculated one, made by putting other elements into a structure from the Materials Project or the Crystallography Open Database and relaxing it with the learned potential PET-OMat"}, "values": {"sites": {"Sb": {"isomer_shift_mm_per_s": 0.45, "quadrupole_coupling_mm_per_s": -0.49, "Vzz_1e21_V_per_m2": 1.12, "asymmetry": 0, "Vzz_axis": "along c"}}}, "ground_state": {"method": "r²SCAN", "program": "dft", "energy_above_hull_meV_per_atom": 0, "magnetic_order": "none"}, "notes_on_the_results": {"notes": ["By Löwdin's projections, Sb's valence shell holds 1.58 s and 3.59 p electrons, of which the p orbital along the axis of Vzz holds 1.14 electrons, and the two across it 1.22 each on average. These counts move charge from anions to cations, so they compare only between sites with like neighbours, and to about 0.03 electron. In our tests an imbalance of under 0.2 electron followed the gradient poorly. In a few test crystals an s electron was worth about −19 mm/s of shift, and a p electron +1."]}, "run_times": {"this_property": ["r²SCAN single point with electric field gradients (10 atoms, 2,916 k-points): 18 s on 16 vCPUs (Intel Xeon).", "r²SCAN single point with electric field gradients (10 atoms, 1,372 k-points): 30 s on 4 vCPUs (Intel Xeon).", "r²SCAN single point (10 atoms, 605 k-points): 21 s on 4 vCPUs (Intel Xeon).", "Together these used 8.2 vCPU-minutes."]}}